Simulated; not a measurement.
{"molecule": "TaI", "what": "The cross section and rate for the ionisation of tantalum monoiodide by electrons, with its polarisability, in the gas", "formula": "ITa", "about": "Each species is calculated as one molecule in vacuum, in its lowest form found. Molecules are chosen to fill series, and some have never been made.", "series": ["The ions of MI, in the gas", "The ions of TaX, in the gas", "The ions of TaOₙI, in the gas", "The ions of TaClₙI, in the gas", "The ions of TaIₙ, in the gas"], "method": {"structure": "The lowest form found of the neutral, a quintet, from starts that the learned potential OrbMol-v2 proposed. It was relaxed in ωB97X-D3(BJ), in PySCF.", "cross_section": "The binary-encounter-Bethe (BEB) model of Kim and Rudd (Phys. Rev. A 50, 3954), a formula with no fitted constant, on the binding and kinetic energies of Hartree–Fock orbitals from PySCF 2.15.1. Those are in def2-TZVP. The level with the largest share (68%) of the orbital that ωB97X-D3(BJ)'s ion lacks is moved to ωB97M-V's vertical ionisation energy, as is any that lies above that, and the others keep Hartree–Fock's energies, which are often too deep. The rates depend strongly on those levels, so they're rougher than the peak. It's the total over all the ions that a collision gives, but leaves out excitation followed by autoionisation. Orbitals of like energies are listed together. Atoms beyond Ne have that basis uncontracted, and SBKJC core potentials, after Huo and Kim (Chem. Phys. Lett. 319, 576). Ionisation from those cores is left out.", "on_G₀W₀'s_levels": "The same sum, on ωB97X-D3(BJ)'s orbitals in that basis, with their binding energies from PySCF's G₀W₀ (density-fitted, by analytic continuation), and with no level moved. Each estimates a band of the photoelectron spectrum, without spin–orbit coupling, though beyond about 20 eV a real band often breaks up into satellites. Levels that DFT puts deeper than 40 eV only keep DFT's energies, and are marked so. A level's make-up is Löwdin's, in the free atoms' orbitals. Each spin has levels of its own, which only roughly stand for the ion's multiplets.", "dipole_and_polarisability": "ωB97M-V without its VV10 term, in PySCF, with all electrons in x2c-TZVPPall and diffuse functions. The polarisability is the electronic part alone, from the dipole in small static fields."}, "checks_against_measurements": ["On 1 measured peak cross section of a transition metal's compound, BEB on Hartree–Fock's levels is off by 0.30 Å² (2.0%), but that is too few to judge. BEB on G₀W₀'s levels is off by 9.7%.", "The rates, and the cross sections away from the peak, aren't checked.", "On 23 measured first photoelectron bands of transition metals' compounds (mostly closed shells), G₀W₀ is off by a mean of 0.25 eV (2.6%) and at most 0.7 eV, which passes the limit of 5% that was set beforehand. Their deeper levels aren't checked.", "On 16 measured polarisabilities (of hydrides, halides, three metallocenes and OsO4), ωB97M-V is off by a mean of 0.31 Å³ (3.6%), which passes the limit of 6% that was set beforehand, as do its trends. It had no case like this one, so this counts as unchecked."], "doubts": ["Some of these results are doubtful; see the notes after them."], "vertical_ionisation_energy_eV": {"ωB97M-V": 7.01, "PBE0-D3(BJ)": 7.04, "r²SCAN-D4": 7.0, "B2GP-PLYP-D3(BJ)": 6.87, "CCSD(T)": 6.91}, "Hartree–Fock_orbitals_[binding_eV,kinetic_eV,electrons]": [[7.8, 19.7, 1], [8.3, 28.5, 1, "moved to the ionisation energy"], [9.0, 38.0, 1], [9.2, 30.3, 1], [10.1, 12.7, 3], [10.9, 21.0, 1], [11.2, 15.6, 1], [11.9, 17.0, 1], [23.6, 10.9, 2], [46.0, 47.6, 2], [47.2, 46.7, 1], [50.7, 45.6, 3], [85.8, 36.1, 1], [88.7, 35.3, 1]], "BEB_cross_section_Å²": {"8 eV": 0.198, "10 eV": 0.994, "12 eV": 2.62, "15 eV": 5.1, "20 eV": 7.95, "30 eV": 10.7, "50 eV": 11.9, "70 eV": 11.6, "100 eV": 10.6, "200 eV": 7.71, "500 eV": 4.27, "1000 eV": 2.53}, "its_peak": {"eV": 52, "Å²": 11.9}, "BEB_rate_coefficient_for_Maxwellian_electrons_m³_per_s": {"kT = 2 eV": {"value": 1.4e-15, "with_the_methods'_highest_and_lowest_ionisation_energies": [1.4e-15, 1.4e-15]}, "kT = 3 eV": {"value": 7.4e-15, "with_the_methods'_highest_and_lowest_ionisation_energies": [7.4e-15, 7.6e-15]}, "kT = 5 eV": {"value": 3.3e-14, "with_the_methods'_highest_and_lowest_ionisation_energies": [3.3e-14, 3.4e-14]}, "kT = 10 eV": {"value": 1.2e-13, "with_the_methods'_highest_and_lowest_ionisation_energies": [1.2e-13, 1.2e-13]}}, "on_G₀W₀'s_levels": {"G₀W₀_levels_[binding_eV,kinetic_eV,electrons,make-up]": [[7.2, 31.6, 2, "72% Ta 5d"], [7.3, 37.3, 1, "99% Ta 5d"], [8.3, 22.9, 1, "54% Ta 6s, 43% Ta 5d"], [9.8, 13.1, 3, "92% I 5p"], [10.1, 16.2, 1, "75% I 5p, 24% Ta 5d"], [10.8, 16.1, 1, "81% I 5p"], [11.2, 16.3, 1, "74% I 5p"], [20.4, 11.1, 2, "92% I 5s"], [42.7, 47.2, 2, "100% Ta 5p", "DFT's"], [43.7, 46.5, 1, "99% Ta 5p", "DFT's"], [45.1, 46.0, 3, "100% Ta 5p", "DFT's"], [78.5, 36.3, 2, "100% Ta 5s", "DFT's"]], "BEB_cross_section_Å²": {"8 eV": 0.34, "10 eV": 1.48, "12 eV": 3.42, "15 eV": 6.09, "20 eV": 9.09, "30 eV": 12.1, "50 eV": 13.3, "70 eV": 12.8, "100 eV": 11.6, "200 eV": 8.45, "500 eV": 4.66, "1000 eV": 2.75}, "its_peak": {"eV": 50, "Å²": 13.3}, "BEB_rate_coefficient_for_Maxwellian_electrons_m³_per_s": {"kT = 2 eV": 1.8e-15, "kT = 3 eV": 9.3e-15, "kT = 5 eV": 4e-14, "kT = 10 eV": 1.4e-13}, "agreement": "Its first level, at 7.11 eV, is 2% above ωB97M-V's vertical ionisation energy without its spin–orbit shift. Its peak is 11% above that on Hartree–Fock's levels, and its rate at kT = 3 eV is 26% above theirs."}, "in_ωB97M-V": {"dipole_moment_D": 3.03, "mean_polarisability_Å³": 16.0}, "atoms_in_ωB97X-D3(BJ)_Å": "Ta 0.000 0.000 0.000; I -2.603 -0.136 -0.262", "notes_on_the_results": {"doubts": ["The methods disagree on the spin of TaI: the triplet is lower in ωB97M-V, by up to 0.12 eV. The relaxed TaI is taken as the quintet in every method."]}, "run_times": ["ωB97X-D3(BJ) relaxations of a neutral species, with its vibrations, and its single points in four functionals and with spin–orbit coupling, and its ions at that structure, its Hartree–Fock orbitals and its dipole in small fields, in PySCF (2 atoms): 1,204 s on 4 vCPUs (AMD EPYC).", "ωB97X-D3(BJ) single points of a neutral and its cation, with the neutral's Hartree–Fock orbitals and G0W0 levels, in PySCF (2 atoms): 24 s on 4 vCPUs (Intel Xeon)."]}